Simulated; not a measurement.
{"material": "amorphous C₇₀H₃₀ at 2.146 g/cm³", "nominal_atomic_percent": {"C": 70.0, "H": 30.0}, "how_its_cells_were_made": "Learned potentials (NEPs) cooled 6 melts of about 127 atoms (starting temperature 4000 K) at 35 to 140 K/ps, at the stated density. Of several coolings of each, the amorphous one of lowest energy was annealed by the learned potential PET-MAD. The amorphous ones were 5 from NEP89. VASP, in r²SCAN+rVV10 without spin, then relaxed each glass's atoms at 0 K. Springs hindered gas molecules from forming while it was hot. The density is an input. So fast a quench leaves far more dangling bonds than a real film has, and the composition may really crystallise or unmix.", "remarks": ["Some of these results are doubtful; see the notes after them."], "cell": "Number 5 of 5. One cell's values scatter about the glass's.", "atoms_in_the_cell": {"C": 88, "H": 38}, "structure": {"method": "A learned potential's quench, last relaxed in r²SCAN+rVV10 by our DFT code.", "cubic_cell_side_angstrom": 9.463, "positions_angstrom": {"C": [[2.33, 4.37, 6.72], [1.26, 3.36, 7.25], [4.97, 6.37, 5.41], [6.24, 4.02, 0.07], [2.97, 0.85, 0.06], [6.71, 2.68, 3.27], [4.35, 4.0, 7.96], [8.71, 1.6, 4.46], [7.15, 5.24, 5.01], [8.5, 8.01, 2.09], [6.15, 2.6, 7.46], [4.54, 3.1, 5.69], [0.11, 2.97, 2.67], [5.29, 0.59, 4.81], [1.51, 7.59, 2.72], [3.41, 4.59, 8.96], [6.18, 5.45, 1.99], [9.13, 6.18, 3.68], [5.48, 4.91, 0.89], [3.89, 1.02, 2.64], [0.16, 4.67, 5.54], [2.3, 3.88, 2.73], [9.34, 0.99, 0.53], [1.52, 5.04, 5.54], [2.42, 5.3, 8.06], [4.29, 0.11, 5.82], [4.23, 8.65, 8.14], [3.49, 6.15, 1.59], [1.05, 8.59, 7.29], [5.01, 8.84, 0.79], [1.78, 6.2, 4.81], [7.62, 3.83, 0.33], [3.89, 7.59, 3.63], [7.17, 0.16, 6.18], [4.51, 2.19, 1.9], [8.55, 3.15, 8.86], [2.66, 3.04, 3.76], [6.46, 1.32, 5.42], [5.71, 2.42, 6.19], [4.11, 5.27, 0.67], [3.8, 7.31, 8.37], [4.38, 0.23, 9.22], [5.58, 3.51, 8.34], [6.92, 7.67, 7.74], [4.23, 6.47, 2.74], [0.99, 6.61, 3.74], [4.88, 8.9, 6.87], [8.02, 0.61, 0.76], [8.34, 0.39, 7.19], [8.48, 3.83, 7.65], [0.38, 4.88, 1.29], [2.63, 8.41, 3.34], [8.29, 6.73, 2.62], [7.59, 8.87, 1.37], [2.95, 0.1, 2.41], [4.59, 1.41, 3.84], [6.22, 8.5, 1.36], [2.92, 0.24, 5.45], [2.11, 1.48, 5.49], [0.04, 3.82, 6.73], [2.21, 0.36, 1.18], [0.4, 8.64, 2.33], [2.54, 1.69, 8.54], [0.92, 6.05, 0.91], [2.16, 8.63, 4.85], [4.1, 2.84, 4.27], [7.38, 1.88, 4.37], [0.38, 2.19, 3.78], [1.31, 2.42, 8.33], [2.76, 6.7, 7.82], [1.79, 7.34, 6.93], [3.8, 3.84, 6.67], [0.12, 2.19, 9.12], [0.85, 0.17, 1.23], [5.49, 5.98, 3.06], [9.17, 8.61, 7.25], [3.91, 7.07, 5.05], [1.68, 2.2, 4.29], [1.0, 3.9, 2.18], [2.49, 7.31, 5.49], [7.58, 5.63, 1.92], [8.32, 7.37, 7.19], [8.33, 4.76, 1.15], [6.12, 6.26, 4.42], [2.1, 6.8, 1.43], [6.25, 8.71, 6.91], [5.2, 2.62, 3.21], [8.65, 5.3, 4.7]], "H": [[4.72, 8.27, 3.5], [0.28, 6.69, 0.3], [3.04, 4.55, 2.39], [7.04, 7.96, 8.79], [1.6, 0.03, 7.45], [5.29, 1.84, 1.22], [5.72, 9.18, 4.3], [1.09, 8.82, 4.88], [5.08, 5.93, 6.39], [7.87, 0.52, 8.16], [8.92, 1.28, 6.98], [2.63, 2.17, 6.13], [2.26, 7.6, 0.71], [3.28, 1.84, 7.77], [6.08, 7.65, 2.01], [8.25, 7.04, 6.15], [8.61, 2.92, 2.24], [4.43, 6.73, 9.02], [1.22, 1.16, 6.04], [2.86, 3.75, 9.41], [6.62, 7.24, 4.37], [7.12, 3.68, 3.19], [5.02, 1.02, 8.84], [3.86, 2.88, 1.38], [6.32, 6.76, 7.77], [7.6, 9.05, 5.33], [7.23, 1.25, 0.38], [4.27, 8.14, 1.13], [7.65, 4.49, 7.5], [6.76, 4.24, 4.92], [7.07, 5.43, 6.08], [6.99, 2.18, 2.34], [0.99, 6.63, 6.82], [8.76, 6.55, 7.76], [0.29, 9.27, 3.23], [1.41, 5.28, 8.47], [9.01, 0.93, 5.23], [6.99, 2.02, 7.78]]}}, "density": {"method": "It's an input.", "g_per_cm3": 2.15}, "pressure": {"method": "The static pressure at that density, in r²SCAN+rVV10 by our DFT code.", "known_error": "It was within 1.5 GPa of VASP's in 19 films. It depends on the quench, and isn't a prediction of a deposited film's stress.", "gpa": 5.8}, "thermal_conductivity": {"method": "Calculated by the harmonic theory of Allen and Feldman, in r²SCAN+rVV10 without spin, by our plane-wave PAW DFT code. That relaxed the cell's atoms again at its volume, to 0.003 eV/Å, and found its force constants by perturbation theory, at 500 eV and the k-point (¼, ¼, ¼). They were interpolated to 4×4×4 wavevectors. The long-ranged forces of the Born charges are left out in this cell, where the filled and empty levels at that k-point, which may be a defect's, lie within 0.5 eV, and the levels there are smeared by 0.05 eV. A mode's diffusivity sums its couplings to the others by the heat flux, and we gave that sum's delta function a Gaussian's standard deviation of 2.7 meV, which is four spacings of the lower half of the modes. The modes have Bose–Einstein statistics, and the structure is frozen at every temperature. Anharmonicity, the long free paths of sound waves, any electrons' heat and a film's interfaces are left out.", "known_error": "It failed its check, and can read far too low. For 17 films of silicon nitride, silicon and carbon at room temperature, it gave a median 0.7 of the measured value, and 0.4 to 1.0 for eight in ten. It told them apart no better than one constant does. Hydrogenated silicon came out at a third of the measured value, and a bulk diamond-like carbon at under a tenth. Three carbon films read 0.8 to 1.5 at room temperature, and 0.4 to 0.9 at 100 K.", "cautions": ["Some of these results are doubtful; see the notes after them."], "at_300_k_w_per_m_k": 1.43, "along_x_y_and_z_at_300_k_w_per_m_k": [1.92, 1.13, 1.24], "by_temperature_w_per_m_k": {"100 K": 0.404, "150 K": 0.708, "200 K": 0.988, "250 K": 1.23, "300 K": 1.43, "400 K": 1.73, "500 K": 1.93, "600 K": 2.07}, "notes_on_the_results": {"cautions": ["In this cell, halving or doubling the Gaussian changes the value at 100 K by 16%."]}}, "notes_on_the_results": {"remarks": ["1 of the 6 melts ended with crystallites or stacked layers, and is left out."]}, "run_times": ["r²SCAN+rVV10 relaxation, perturbation theory and Allen–Feldman sums in our DFT code (126 atoms): 402 s on 16 vCPUs (AMD EPYC)."]}